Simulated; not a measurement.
{"formula": "NiMnO2F2", "space_group": "P2/c", "property": "magnetic ground state among collinear orders", "method": {"name": "r²SCAN+U (U = 2.4 eV on Ni and 1.7 eV on Mn)", "program": "dft", "known_error": "On oxides and halides with a U in our tests, it told rightly whether a magnet has a net moment or is an antiferromagnet in 158 of 184, missed measured ordered moments by 0.3 μB on average, and gave an order to 10 of 11 that really have none. Its competing phases and elements may have used one too. Put on one zero, their energies agreed within 0.13 meV per atom in nine of ten, but about one magnetic run in fifty ended in another state."}, "notes": ["The moments are spins alone, and a site's is that within a sphere whose radius is about 0.4 of its atom's shortest bond.", "In our tests on oxides, the gap in r²SCAN with a U missed measured ones by 0.5 eV on average, and was about as often too wide as too narrow."], "caution": "Some of these results are doubtful; see the notes after them.", "values": {"magnetic_order": "antiferromagnetic", "kind_of_order_is_decided_in_this_method": true, "net_moment_μB_per_formula_unit": 0.0, "site_moments_μB": {"Ni": [1.72, -1.72], "Mn": [2.51, -2.51], "O": [0.05, -0.05], "F": [0.05, -0.05]}, "list_of_orders": [{"order": "the ground state's order (spins opposed in all of the Mn–Mn pairs at 2.79 Å, none of the Ni–Ni pairs at 3.07 Å, none of the Mn–Ni pairs at 3.54 Å, none at 3.75 Å and all of the Ni–Ni pairs at 5.50 Å)", "energy_meV_per_magnetic_atom": -16.3}, {"order": "spins opposed in half of the Mn–Mn pairs at 2.79 Å, half of the Ni–Ni pairs at 3.07 Å, half of the Mn–Ni pairs at 3.54 Å, none at 3.75 Å and all of the Ni–Ni pairs at 5.50 Å", "energy_meV_per_magnetic_atom": -12.8}, {"order": "spins opposed in half of the Mn–Mn pairs at 2.79 Å, half of the Ni–Ni pairs at 3.07 Å, half of the Mn–Ni pairs at 3.54 Å, half at 3.75 Å and none of the Ni–Ni pairs at 5.50 Å", "energy_meV_per_magnetic_atom": -12.8}, {"order": "Mn opposed to Ni (spins opposed in none of the Mn–Mn pairs at 2.79 Å, none of the Ni–Ni pairs at 3.07 Å, all of the Mn–Ni pairs at 3.54 Å, all at 3.75 Å and none of the Ni–Ni pairs at 5.50 Å)", "energy_meV_per_magnetic_atom": -8.3}, {"order": "parallel spins", "energy_meV_per_magnetic_atom": 0}]}, "structure": {"cell": {"a": 4.48, "b": 5.483, "c": 4.939, "beta": 89.86}, "sites": [["Ni", "2e", 0, 0.1668, 0.25], ["Mn", "2f", 0.5, 0.6163, 0.25], ["O", "4g", 0.2779, 0.3928, 0.4291], ["F", "4g", 0.2432, 0.1228, 0.9018]], "relaxed_in": "r²SCAN+U (U = 2.4 eV on Ni and 1.7 eV on Mn)", "starting_structure": "a calculated one, made by putting other elements into a structure from the Materials Project or the Crystallography Open Database and relaxing it with the learned potential PET-OMat"}, "ground_state": {"method": "r²SCAN+U", "program": "dft", "energy_above_hull_meV_per_atom": 42}, "notes_on_the_results": {"notes": ["By their coarse meshes of k-points, the list's energies can be several meV off.", "Spins are opposed in all of the Mn–Mn pairs at 2.78 Å and in none of the Ni–Ni pairs at 3.07 Å.", "This is the lowest state found from 27 collinear starts. The list's distances and energies, per Ni or Mn atom, are from rougher runs with fewer k-points, on the structure relaxed from parallel spins. With the two compared states relaxed and with the full k-points, this state lies 18.4 meV per Ni or Mn atom below parallel spins. The list leaves out further states, from −12.6 up."]}}